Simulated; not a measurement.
{"fragment": "Ti(N(CH3)2)2", "formula": "TiC4H12N2", "face": "C49-TiSi₂(021)", "about": "Part of a network of reactions for the thermal atomic layer deposition of TiSi2 on itself. The slab was cut from the crystal at rev-vdW-DF2's lattice (a = 3.537, b = 13.585, c = 3.572 Å), and is 8.6 Å thick, with its lowest 56% of atoms held and Si outermost. In rev-vdW-DF2 it had the lowest surface energy, by only 0.1%, of 34 endings of 9 low-index faces that aren't polar, each in its smallest cell, at chemical potentials midway between those of the film's equilibria with its two neighbouring solids. In rev-vdW-DF2's tests of this slab with Cl, CO and an adatom, a finer k-mesh than the energies' moved an energy of adsorption by up to 0.010 eV (0.7%), a wider cell (where the site was the same) by 0.01 eV (0.8%), and more held layers by 0.04 eV (3.3%), where the percentages are of those energies' mean size. By rev-vdW-DF2's static energies this ending would take up more Si even at the film's Si-poor limit, so a lone fragment here binds to a face that would probably be partly covered. The solid TiSi2 of a cycle's reactions is the usual form, against which this one's static energy is -0.015 eV an atom in rev-vdW-DF2. The film is taken to be this form of the crystal, though it may grow in another, or be amorphous.", "method": "Plane-wave PAW DFT. rev-vdW-DF2 made the structures and vibrations, from starts that learned potentials proposed, and r²SCAN+rVV10, optB88-vdW and RPBE are single points on those structures. optB88-vdW is close kin to rev-vdW-DF2, so their agreement shows little, and RPBE has no dispersion, so it binds large fragments too weakly. A star marks what is adsorbed. Each fragment is alone in its cell on a clean face, where a film that grows is crowded and rough. Energies are electronic, with no zero-point energy unless they say so. The slab is Ti30Si60, with its lowest 50 atoms held, in a cell of 1.36 nm² by 25 Å, with a dipole correction. Its k-mesh is 2×2 shifted for structures and 3×3 for energies, which are extrapolated from a Gaussian smearing of 0.2 eV. Each energy had a search for lower electronic states. rev-vdW-DF2's also tested for a magnet, and the other methods have spin only where it found one. Free molecules and solids were relaxed in rev-vdW-DF2 too, in cells and meshes of their own, and each method has one cutoff for them and the slab. Atoms count as bonded within 1.22 times the sum of their covalent radii plus 0.1 Å, and hollows of different stacking aren't told apart. Wavenumbers are with the slab held still, so by the reduced mass the stretch of a bond to one of its atoms is too low, by up to about half where that atom is much the lighter.", "search": "The learned potential PET-MAD relaxed 112 starts, which were made by docking it at random sites. It then tried 96 changes to the lowest. Another learned potential relaxed 144 more starts. DFT relaxed 5 of the proposed structures.", "known_errors": ["Against 9 binding energies of H, O and small molecules on Ru, Rh and Ir, derived from measurements, the mean absolute error was 0.33 eV (29% of the mean size) in rev-vdW-DF2, 0.49 (43%) in r²SCAN+rVV10, 0.33 (29%) in optB88-vdW and 0.29 (25%) in RPBE. In rev-vdW-DF2, all of them were too strong. RPBE's error is mostly that of NH₃ and two alkanes, which it binds too weakly or not at all. In rev-vdW-DF2, 7 differences between them of over 0.2 eV (0.61 on average) were 25% off, and 100% had the right sign. So rev-vdW-DF2 missed our pass mark (0.2 eV and 25%, with differences under 50% off and 85% right in sign). Trends between faces are barely tested. No measured case had a halogen, a precursor or a large ligand, or was on Mo or a compound.", "In all 26 whole reactions that were checked against tabulated enthalpies (of metal halides, carbonyls and RuO₄), all four methods put the way from the gaseous precursor to the film too far uphill, by a mean 1.6 to 1.9 eV a molecule (47% to 57% of the mean size). Their spread doesn't show this error, and how it's shared among the steps is unknown.", "A random 75 early fragments were searched again, about three times as hard and from another seed. In rev-vdW-DF2 that found a state over 0.1 eV lower (3% of a mean formation energy) in 6 of them, by at most 0.8 eV. The larger ones among them had had about 50 to 65 starts on PET-MAD, where later ones have 112."], "first_starts_that_became_something_else_on_PET-MAD": {"Ti(N(CH3)2)* + N(CH3)2*": 2}, "formation_energy_eV": {"reaction": "Ti(solid) + 4 CH4(g) + 2 NH3(g) → Ti(N(CH3)2)2* + 5 H2(g)", "rev-vdW-DF2": 0.92, "r²SCAN+rVV10": 1.13, "optB88-vdW": 0.77, "RPBE": 3.02, "range": "2.25 eV, 154% of their mean size (0.36 eV without RPBE)", "signs": "agree"}, "in_rev-vdW-DF2": {"bonded": "Ti to 4 Si and 2 Ti; N to 1 Si", "bonds_to_the_slab_Å": {"Ti1–Si(s)": [2.58, 2.7, 2.81, 2.83], "Ti1–Ti(s)": [2.9, 2.94], "N6–Si(s)": [1.86]}, "own_bonds_Å": {"Ti1–N6": 2.17, "C2–N6": 1.48, "N6–C7": 1.48, "Ti1–N15": 1.92, "C11–N15": 1.45, "N15–C16": 1.46}, "bader_charge_e": 0.23, "bader_charges_e": {"Ti1": 1.39, "C2": 0.29, "N6": -1.4, "C7": 0.28, "C11": 0.33, "N15": -1.1, "C16": 0.33}, "work_function_eV": {"clean": 4.95, "with_it": 3.94}, "d_band_centre_of_the_bonded_atoms_when_clean_eV": 1.01, "largest_move_of_a_slab_atom_Å": 0.15, "poses_and_their_eV_above_it_on_the_structures_mesh": [["Ti to 4 Si and 2 Ti; N to 1 Si", 0.0], ["Ti to 4 Si and 2 Ti; N to 1 Si (×2)", 0.06], ["Ti to 4 Si and 2 Ti; N to 1 Si", 0.16], ["Ti to 4 Si and 1 Ti; N to 1 Si (×2)", 0.25]], "structure_Å": "Ti1 0.00 0.00 0.87; C2 -2.41 -1.13 2.34; H3 -3.50 -1.18 2.52; H4 -2.09 -2.05 1.85; H5 -1.89 -1.05 3.31; N6 -2.07 0.05 1.51; C7 -2.46 1.28 2.23; H8 -1.98 1.30 3.22; H9 -3.56 1.31 2.37; H10 -2.16 2.17 1.66; C11 0.91 1.51 3.30; H12 1.93 1.95 3.35; H13 0.24 2.26 2.86; H14 0.59 1.32 4.35; N15 0.91 0.28 2.53; C16 1.86 -0.70 3.06; H17 1.85 -1.62 2.46; H18 1.61 -0.96 4.11; H19 2.89 -0.29 3.05; Si(s) -0.45 -0.49 -1.86; Ti(s) 2.09 -0.29 -1.12; Ti(s) -0.64 2.08 -1.10; Si(s) 0.37 -2.28 -0.28; Si(s) -2.42 0.04 -0.31; Si(s) 1.73 2.07 0.01"}, "run_times": ["a search for a fragment's poses with the learned potential PET-MAD (109 atoms): 1,310 s on 16 vCPUs (Intel Xeon).", "relaxations with a learned potential, and not DFT (109 atoms): 19 s on one shared H100.", "rev-vdW-DF2 relaxation of a slab, 6 runs (90 to 109 atoms): 52 to 583 s each on 16 vCPUs (AMD EPYC, Intel Xeon).", "rev-vdW-DF2 single point on a slab, with a search for lower electronic states, 4 runs (90 to 109 atoms): 31 to 354 s each on 16 vCPUs (AMD EPYC, Intel Xeon).", "r²SCAN+rVV10 single point on a slab, with a search for lower electronic states, 2 runs (90 to 109 atoms): 119 to 235 s each on 16 vCPUs (AMD EPYC, Intel Xeon).", "optB88-vdW single point on a slab, with a search for lower electronic states, 2 runs (90 to 109 atoms): 33 to 46 s each on 16 vCPUs (AMD EPYC).", "RPBE single point on a slab, with a search for lower electronic states, 2 runs (90 to 109 atoms): 44 to 62 s each on 16 vCPUs (AMD EPYC, Intel Xeon).", "rev-vdW-DF2 force constants of an adsorbate by finite differences in the DFT code, 4 runs (109 atoms): 347 to 1,519 s each on 16 vCPUs (AMD EPYC, Intel Xeon)."]}